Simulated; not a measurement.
{"formula": "TbPtP", "space_group": "P-6m2", "property": "Bader charges", "method": {"name": "r²SCAN, with Bader's analysis of the density", "program": "our DFT code", "known_error": "In our tests on ten compounds of lanthanides with 4f in the core, our DFT code's charge on the lanthanide was 0.03 to 0.08 e higher than VASP's, and no other element's differed by more."}, "notes": ["A Bader charge is not an oxidation state: in a salt it's usually smaller, and in an alloy it also counts how the atoms share the space.", "Our own script averages the atoms' charges, and gives any maximum of the density on a bond between two like atoms of a non-metal or metalloid to those atoms.", "Electrons between the atoms, as in an electride, count as an atom's unless the density has a maximum there.", "The values leave out spin–orbit coupling.", "The remaining notes are on the crystal's structure and ground state.", "Tb is calculated as trivalent, with its 4f electrons held in the core, so their moment and levels are left out. Its PAW file is pslibrary's, regenerated with an added f projector that was set by agreement with VASP.", "The ground state's values with spin–orbit coupling are our DFT code's without it, plus the changes that VASP finds in r²SCAN, since our DFT code can't add it with our PAW files that hold 4f electrons in the core."], "caution": "The crystal's structure or ground state is in some doubt; see the notes after the results.", "values": {"mean_charges_e": {"Tb": 1.78, "Pt": -1.1, "P": -0.68}, "mean_basin_volumes_Å3": {"Tb": 15.8, "Pt": 22.7, "P": 18.7}}, "structure": {"cell": {"a": 4.109, "c": 3.914}, "sites": [["Tb", "1a", 0, 0, 0], ["Pt", "1d", "1/3", "2/3", 0.5], ["P", "1f", "2/3", "1/3", 0.5]], "relaxed_in": "r²SCAN", "starting_structure": "a calculated one from the Materials Project"}, "ground_state": {"method": "r²SCAN", "program": "our DFT code", "energy_above_hull_meV_per_atom": 0, "magnetic_order_without_4f_moments": "none"}, "notes_on_the_results": {"notes": ["The remaining notes are on the crystal's structure and ground state.", "Only estimates put some other structures of this formula higher, so one may still be lower. They rest on stored DFT results in VASP's r²SCAN, shifted by a fit to the scale of our DFT code's r²SCAN. Only the shift depends on structures that a learned potential relaxed."]}, "run_times": {"this_property": ["Our DFT code, r²SCAN single point with Bader charges (3 atoms, 4,352 k-points): 17 s on 4 vCPUs (AMD EPYC)."]}}